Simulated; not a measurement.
{"formula": "CaCuSi4O10", "space_group": "P4/ncc", "property": "surface energy and band edges", "of": {"face": "(1 0 2)", "termination": "O, with O at 0.13 Å and Cu at 0.38 Å beneath it as cut"}, "method": {"name": "r²SCAN on a slab, with HSE06 for the band edges that are marked so", "program": "dft", "known_error": "Magnets with a gap are untested, and on ten faces of other crystals ionisation energies were on average 0.8 eV too low in r²SCAN and 0.4 eV off in HSE06, and up to 1.7 and 1.1 too low."}, "notes": ["The cut parts groups that share a corner in the crystal, and leaves the bridging O on only one of them. Such a face may bond again in a way that wasn't found, and lie much lower.", "The slab was started in the crystal's magnetic order, and no other was tried at the face.", "The band edges are the crystal's own, and leave out the face's states in the gap.", "The moments are sizes, for each element's outermost atoms, however deep those lie. Each is within a sphere whose radius is about 0.4 of its atom's shortest bond, so a change in that bond at the face changes the value by that alone.", "The cut parts a slightly buckled plane of atoms, and a face that ends in the whole plane can have very different values.", "The cut breaks 5.2 Ca–O (2.37 to 2.64 Å), 5.2 Cu–O (1.93 Å) and 2.6 Si–O (1.61 Å) bonds per nm², for the two new faces together.", "The slab's atoms weren't shaken in DFT, so any distortion that orders the orbitals at the face may have been missed. In our tests with a U on six faces whose ions have a choice of orbitals, shaking lowered two surface energies, by 12 and 23%.", "The slab is bare and stoichiometric. A learned potential (PET-OMat) chose its cut and starting positions, from which r²SCAN relaxed it, with its middle held. A reconstruction may have been missed.", "The remaining notes are on the crystal's structure and ground state.", "r²SCAN can choose the wrong magnetic order, or give one to a crystal that really has none."], "caution": "Some of these results are doubtful; see the notes after them.", "structure": {"origin_choice": 2, "cell": {"a": 7.306, "c": 15.155}, "sites": [["Ca", "4b", 0.75, 0.25, 0], ["Cu", "4c", 0.25, 0.25, 0.082], ["Si", "16g", 0.0022, 0.0731, 0.3531], ["O", "8f", 0.5391, 0.4609, 0.25], ["O", "16g", 0.003, 0.7072, 0.6258], ["O", "16g", 0.0068, 0.1486, 0.0816]], "relaxed_in": "r²SCAN", "starting_structure": "a measured one from the Crystallography Open Database", "slab": {"atoms": 192, "thickness_A": 15.8, "surface_cell": {"a": 7.31, "b": 21.05, "gamma": 90.0}}}, "values": {"surface_energy_J_per_m2": 1.68, "ionisation_energy_eV": 6.52, "electron_affinity_eV": 4.37, "ionisation_energy_hse06_eV": 7.69, "electron_affinity_hse06_eV": 2.99, "gap_at_face_eV": 1.3, "filled_surface_states_above_valence_top_eV": 0.13, "empty_surface_states_below_conduction_bottom_eV": 0.73, "tensile_surface_stress_averaged_over_directions_N_per_m": -0.5, "outer_atoms_move_out_from_slab_middle_A": {"O": -0.09}, "moment_within_spheres_of_topmost_atoms_μB": {"Cu": 0.54}, "their_moment_within_spheres_in_the_crystal_μB": {"Cu": 0.71}}, "ground_state": {"method": "r²SCAN", "program": "dft", "energy_above_hull_meV_per_atom": 12, "magnetic_order": "ferromagnetic", "kind_of_order_is_decided_in_this_method": false}, "notes_on_the_results": {"notes": ["Relaxing moves Ca atoms by up to 1.5 Å, so the values are of a face that has rearranged, and may no longer end as it was cut.", "The gap at the face isn't converged with thickness: a thinner slab's is at most 0.42 eV.", "The surface stress isn't converged with thickness: a thinner slab gives -1.1 N/m.", "The remaining notes are on the crystal's structure and ground state.", "The magnetic order is undecided, since the lowest states are too close to rank with confidence.", "Without a U, the gap in r²SCAN of a compound with moments on an open d shell can be several times too narrow."]}, "run_times": {"this_property": ["The learned potential PET-OMat, first guess at the structure, which DFT may not use (64 atoms): 12 s on 4 vCPUs (AMD EPYC).", "The learned potential PET-OMat, screening and relaxations of candidate slabs, 6 runs: from 10 s (at most 96 atoms) to 35 min (at most 200 atoms, 9 faces) on 16 vCPUs, summing to 57 min.", "r²SCAN relaxation in a fixed cell, 9 runs (spin-polarised, cell with vacuum): from 41 s (64 atoms, 9 k-points, 5 steps) to 39 min (192 atoms, 15 k-points, 20 steps) on 16 vCPUs, summing to 90 min.", "r²SCAN single point, 14 runs (spin-polarised): from 16 s (64 atoms, 18 k-points) to 25 min (192 atoms, 32 k-points, cell with vacuum) on 16 vCPUs, summing to 66 min.", "r²SCAN single point with band energies, 5 runs (spin-polarised): from 11 s (64 atoms, 8 k-points, bands at 1 k-point) to 22 min (192 atoms, 32 k-points, bands at 17 k-points, cell with vacuum) on 16 vCPUs, summing to 46 min.", "HSE06 single point with band energies (64 atoms, 8 k-points, bands at 1 k-point, spin-polarised): 50 s on 32 vCPUs (Intel Xeon).", "HSE06 single point, 2 runs (spin-polarised, cell with vacuum): 2.3 min (64 atoms, 4 k-points) and 11 min (128 atoms, 3 k-points) on 16 vCPUs (AMD EPYC).", "Together these used 73 vCPU-hours.", "These runs were for 4 cuts of its faces together."]}}